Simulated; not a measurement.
{"formula": "CaCoC2", "space_group": "Amm2", "property": "plasma frequency and Fermi velocity", "method": {"name": "r²SCAN", "program": "The DFT code and BoltzTraP2 26.3.1", "known_error": "In our tests on 28 metals, its plasma frequencies missed the measured ones by 13% in the median and were mostly too high, most of all in the magnets Fe and FeSn, at 1.7 and 2.6 times the measured."}, "notes": ["BoltzTraP2 interpolated the bands from 484 irreducible k-points. The sums over the Fermi surface are at 300 K, without spin–orbit coupling. The plasma frequency is Drude's, unscreened. All electrons are taken to have one mean free path λ, which isn't calculated. Correlations that make electrons heavier are left out.", "These are the figures of the magnetic order that is given, and can change much with that order.", "The remaining notes are on the crystal's structure and ground state.", "r²SCAN puts the magnetic metals Cr, Fe and Co too low in energy beside many of their compounds, so one that has been made can seem unstable, most of all where that element is among its competing phases.", "r²SCAN can give a metal moments that are too large, or that the real one lacks, and can choose the wrong order."], "caution": "Some of these results are doubtful; see the notes after them.", "values": {"plasma_frequency_eV": 0.74, "rms_fermi_velocity_1e5_m_per_s": 1.46, "resistivity_times_mean_free_path_1e-16_ohm_m2": 151, "lowest_plasma_frequency_eV": 0.25, "highest_plasma_frequency_eV": 0.94, "resistivity_times_mean_free_path_along_best_axis_1e-16_ohm_m2": 104, "resistivity_times_mean_free_path_along_worst_axis_1e-16_ohm_m2": 950}, "structure": {"cell": {"a": 3.802, "b": 4.512, "c": 5.86}, "sites": [["Ca", "2a", 0, 0, 0], ["Co", "2b", 0.5, 0, 0.3843], ["C", "4e", 0.5, 0.1496, 0.7015]], "relaxed_in": "r²SCAN", "starting_structure": "a calculated one from the Open Quantum Materials Database"}, "ground_state": {"method": "r²SCAN", "program": "dft", "energy_above_hull_meV_per_atom": 57, "magnetic_order": "antiferromagnetic"}, "notes_on_the_results": {"notes": ["The plasma frequency is 0.94 eV along b, 0.83 along c and 0.25 along a, with a root mean square of 0.74. On their own k-mesh, these sums have 0.12 states per eV and atom at the Fermi level.", "The resistivity times λ is 104 × 10⁻¹⁶ Ω m² along b, 109 along c and 950 along a, with a harmonic mean of 151.", "In this method it has few carriers, whose number rests on a slight overlap of the bands, so these figures are only rough.", "The remaining notes are on the crystal's structure and ground state.", "In its magnetic order, a distortion shifts atoms by up to 0.02 Å, which is averaged out in the structure that is given."]}, "run_times": {"this_property": ["r²SCAN single point with band energies, 5 runs (16 atoms, 1,152 k-points, spin-polarised): from 73 s (bands at 92 k-points) to 2.1 min (bands at 320 k-points) on 16 vCPUs (AMD EPYC), summing to 9.0 min.", "BoltzTraP2, band interpolation and Boltzmann transport, 3 runs (16 atoms, 10 bands): from 4 s (92 irreducible k-points) to 4 s (484 irreducible k-points) on 4 vCPUs (Intel Xeon), summing to 12 s.", "Together these used 2.4 vCPU-hours."]}}